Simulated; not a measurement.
{"formula": "K4Ru2OCl10", "space_group": "I4/mmm", "property": "point defect", "of": {"defect": "N on O's site"}, "method": {"name": "HSE06 supercell at one k-point, with the atoms held where r²SCAN+rVV10 left them after a search in PBEsol, and corrected for its size", "program": "VASP 6.6.1, with our DFT code for the band gap and the permittivities, and pydefect 0.10.1 for the correction"}, "notes": ["Charges from +1 to −1 were calculated, in a supercell of 51 atoms whose images lie 9.8 Å apart. There, at one mean-value k-point, away from Γ, VASP relaxed seven defect structures with PBEsol, and then, with r²SCAN+rVV10, the best at each charge that the defect held. A relaxation stops, often at its first step in the second functional, once it is predicted to gain under 4 meV more in the first or 8 meV in the second, and that gain is counted. One that runs out of steps may have up to 50 meV left. The size correction (after Kumagai and Oba) uses a static permittivity of 6.5 to 8.0 by axis."], "caution": "Some of these results are doubtful; see the notes after them.", "structure": {"cell": {"a": 7.055, "c": 16.827}, "sites": [["K", "4c", 0, 0.5, 0], ["K", "4d", 0, 0.5, 0.25], ["Ru", "4e", 0, 0, 0.1059], ["O", "2a", 0, 0, 0], ["Cl", "4e", 0, 0, 0.2436], ["Cl", "16m", 0.2381, 0.2381, 0.114]], "relaxed_in": "r²SCAN+rVV10", "starting_structure": "a calculated one from the Materials Project"}, "values": {"stable_charges": null, "transition_levels": null}, "ground_state": {"method": "r²SCAN+rVV10", "program": "our DFT code", "energy_above_hull_meV_per_atom": 0, "magnetic_order": "none"}, "notes_on_the_results": {"notes": ["VASP then ran HSE06 on three of the defect's structures and on the perfect cell, with the atoms held. Those are the states that were stable in r²SCAN or might become so, and the hybrid hasn't tested any other charge. The valence-band top is the perfect cell's highest level, moved by r²SCAN's step from its k-point to the true top, and the gap of 1.6 eV is HSE06's by our DFT code.", "Its levels in HSE06 aren't settled, since not every run finished soundly.", "Counting from the valence-band top, the study from r²SCAN+rVV10's energies, in the same gap, has (0/−1) at 1.19 eV. Not all of that study's levels are settled.", "These further numbers aren't settled. By HSE06's own states, at 0 and −1, the charge is 0 throughout the gap.", "The remaining notes are on the crystal's structure and ground state.", "At its size, the gap in r²SCAN+rVV10 is typically 20 to 40% too narrow, by our tests, and can be under half the real one."], "on_the_method": {"known_error": "Only two deep acceptors' levels were checked, which were 0.06 and 0.13 eV deeper than measured."}}, "run_times": {"this_property": ["Our DFT code, r²SCAN single point, 2 runs (17 atoms): 10 s (32 k-points) and 21 s (147 k-points) on 4 vCPUs (AMD EPYC).", "Our DFT code, r²SCAN single point with band energies (17 atoms, 75 k-points, bands at 36 k-points): 9 s on 16 vCPUs (AMD EPYC).", "Our DFT code, r²SCAN single point with band energies (17 atoms, 75 k-points, bands at 14 k-points): 19 s on 4 vCPUs (AMD EPYC).", "Our DFT code, HSE06 single point with band energies (17 atoms, 32 k-points, bands at 1 k-point): 99 s on 16 vCPUs (AMD EPYC).", "Our DFT code, r²SCAN single point with band energies (17 atoms, 75 k-points, bands at 4 k-points): 17 s on 4 vCPUs (Intel Xeon).", "Our DFT code, r²SCAN DFPT Γ-point phonons, permittivity and Born charges with their ground state (17 atoms, 147 k-points, further k-points of its own for the field's response): 84 s on 16 vCPUs (AMD EPYC).", "pydefect, finite-size charge corrections, 8 runs: 2 to 4 s each on 4 vCPUs, summing to 22 s.", "Its runs, timed or not, include those on the perfect crystal, and the semilocal search for the defect's structures."]}}